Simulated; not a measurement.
{"formula": "La10Ge3P3", "space_group": "P-62m", "property": "plasma frequency and Fermi velocity", "method": {"name": "r²SCAN", "program": "The DFT code and BoltzTraP2 26.3.1", "known_error": "In our tests on 28 metals, its plasma frequencies missed the measured ones by 13% in the median and were mostly too high, most of all in the magnets Fe and FeSn, at 1.7 and 2.6 times the measured."}, "notes": ["BoltzTraP2 interpolated the bands from 297 irreducible k-points. The sums over the Fermi surface are at 300 K, without spin–orbit coupling. The plasma frequency is Drude's, unscreened. All electrons are taken to have one mean free path λ, which isn't calculated. Correlations that make electrons heavier are left out."], "caution": "The crystal's structure or ground state is in some doubt; see the notes after the results.", "structure": {"cell": {"a": 8.965, "c": 6.634}, "sites": [["La", "3f", 0.2574, 0, 0], ["La", "3g", 0.7496, 0, 0.5], ["La", "4h", "1/3", "2/3", 0.2669], ["Ge", "3f", 0.6151, 0, 0], ["P", "3g", 0.3791, 0, 0.5]], "relaxed_in": "r²SCAN", "starting_structure": "a calculated one from the Alexandria database"}, "values": {"plasma_frequency_eV": 1.61, "rms_fermi_velocity_1e5_m_per_s": 1.64, "resistivity_times_mean_free_path_1e-16_ohm_m2": 36.0, "lowest_plasma_frequency_eV": 1.54, "highest_plasma_frequency_eV": 1.74, "resistivity_times_mean_free_path_along_best_axis_1e-16_ohm_m2": 32.5, "resistivity_times_mean_free_path_along_worst_axis_1e-16_ohm_m2": 38.1}, "ground_state": {"method": "r²SCAN", "program": "dft", "energy_above_hull_meV_per_atom": 99, "magnetic_order": "none", "kind_of_order_is_decided_in_this_method": false}, "notes_on_the_results": {"notes": ["The plasma frequency is 1.54 eV in the ab plane and 1.74 along c, with a root mean square of 1.61. On their own k-mesh, these sums have 1.07 states per eV and atom at the Fermi level.", "The resistivity times λ is 38.1 × 10⁻¹⁶ Ω m² in the ab plane and 32.5 along c, with a harmonic mean of 36.0.", "The remaining notes are on the crystal's structure and ground state.", "The magnetic order is undecided, since the lowest states are too close to rank with confidence."]}, "run_times": {"this_property": ["r²SCAN single point with band energies, 7 runs (16 atoms, 150 k-points): from 23 s (bands at 60 k-points) to 76 s (bands at 320 k-points) on 16 vCPUs, summing to 6.3 min.", "BoltzTraP2, band interpolation and Boltzmann transport, 4 runs (16 atoms, 9 bands): from 4 s (24 irreducible k-points) to 6 s (297 irreducible k-points) on 4 vCPUs (AMD EPYC), summing to 18 s.", "Together these used 1.7 vCPU-hours."]}}